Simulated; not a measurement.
{"material": "amorphous Si₀.₆Al₀.₄O₁.₅₄N₀.₁₇ on GaN", "family": "amorphous insulators on GaN and silicon carbide", "design": {"channel": "GaN", "host": "Si", "guest": "Al", "share": 0.4, "nitrogen": 0.1}, "what": "one periodic stack of amorphous Si₀.₆Al₀.₄O₁.₅₄N₀.₁₇ and GaN(0001), with two interfaces", "formula": "Al19Ga120H18N129O80Si28", "method": "Quenched from the melt with the learned potential PET-MAD, and partly relaxed in r²SCAN with the channel's inner planes held. The barriers use this stack's line-up, HSE06 edges for the channel, and dielectric-dependent PBE0 edges for the vibrating glass. The channel is two mirrored halves, whose backs are capped with hydrogen and face each other across a gap.", "check_against_measurements": {"summary": "Barriers for holes were compared with 18 photoemission values from three groups, mostly of simple oxides on GaN. A change of insulator within one group's values was 0.63 eV off, against 1.03 eV for predicting no change, but among the metal oxides alone it was hardly better than predicting no change. Barriers for electrons failed the same check (1.6 eV off, no better than no change), and oxynitrides, the interface's own dipole and the other properties are unchecked.", "properties": {"barrier for holes": {"bar": "missed, with an error in a change of 0.63 eV, where 0.5 was allowed and predicting no change gives 1.03", "least_change_taken_as_resolved": "0.65 eV"}}, "failed": {"barrier for electrons": "an error in a change of 1.63 eV, against a bar of 0.50 and 1.60 for predicting no change"}}, "known_limit": "Against 12 measured cases on GaN and SiC, ten of this method's conduction edges were within about 0.8 eV, as often high as low. MgO's was about 3 eV too low, and that of an oxide of Al and Ti 1.5 eV too high. So a change in the barrier for electrons between insulators was no better than predicting none.", "caveats": ["By our own rule, a cell is partly crystallised if its cations' strongest Bragg peak is over half a perfect crystal's. Glassy ones have 0.15 to 0.4 of it, and some lie between.", "The hybrid's gaps of these glasses can miss those of real films by about 2 eV either way. Silica's is 9.9 eV against a measured 8.9 (Afanas'ev and Stesmans, 2000), and MgO's barriers on GaN are 2.3 eV for holes and 0.1 for electrons, against a measured 1.2 and 2.8 (Supardan and colleagues, 2019)."], "against_photoemission": "This very pair wasn't compared. In the check's SiO₂ on GaN, the barrier for holes is within 0.1 eV of the median of 2 series of measurements (whose values span 1.2 eV). Nitrogen moves the valence edge, and this design may miss by another amount.", "quench_ps": 13.8, "partly_crystallised": false, "strongest_bragg_peak_of_the_cations": 0.177, "barriers_ev": {"electrons": 2.901, "holes": 1.799}, "r2scan_gap_at_one_k_point_ev": 1.299, "largest_force_left_ev_angstrom": 0.123, "structure_from_learned_potential": {"lattice_angstrom": [[9.567, 5.524, 0.0], [-9.567, 5.524, 0.0], [0.0, 0.0, 48.263]], "sites_fractional": [["Ga", 0.9998, 0.4978, 0.5821], ["Ga", 0.1663, 0.8273, 0.5774], ["Ga", 0.9999, 0.0002, 0.5787], ["Ga", 0.1689, 0.3405, 0.5828], ["Ga", 0.3311, 0.6669, 0.5798], ["Ga", 0.3363, 0.1683, 0.5826], ["Ga", 0.5031, 0.5005, 0.5815], ["Ga", 0.6575, 0.8287, 0.5831], ["Ga", 0.5025, 0.0019, 0.5797], ["Ga", 0.6647, 0.3291, 0.5796], ["Ga", 0.8352, 0.6694, 0.5818], ["Ga", 0.8289, 0.1701, 0.5815], ["N", 0.1627, 0.6588, 0.5658], ["N", 0.3299, 0.0011, 0.5683], ["N", 0.1674, 0.1691, 0.5704], ["N", 0.3375, 0.5012, 0.5685], ["N", 0.4973, 0.8315, 0.5661], ["N", 0.4965, 0.3321, 0.5674], ["N", 0.6696, 0.6659, 0.5683], ["N", 0.8313, 0.9998, 0.5704], ["N", 0.6664, 0.1674, 0.5657], ["N", 0.8347, 0.5021, 0.5695], ["N", 0.9983, 0.8353, 0.5672], ["N", 0.0014, 0.3332, 0.5681], ["Ga", 0.1662, 0.6644, 0.5264], ["Ga", 0.334, 0.0011, 0.5275], ["Ga", 0.1679, 0.1681, 0.528], ["Ga", 0.3345, 0.5006, 0.5278], ["Ga", 0.4998, 0.8329, 0.527], ["Ga", 0.4995, 0.3335, 0.5274], ["Ga", 0.6668, 0.6667, 0.5279], ["Ga", 0.8314, 0.9997, 0.5282], ["Ga", 0.6667, 0.1666, 0.5266], ["Ga", 0.8342, 0.5006, 0.5281], ["Ga", 0.9989, 0.8329, 0.5267], ["Ga", 0.0003, 0.3336, 0.5279], ["N", 0.0, 0.5, 0.5143], ["N", 0.1667, 0.8333, 0.5143], ["N", 0.0, 0.0, 0.5143], ["N", 0.1667, 0.3333, 0.5143], ["N", 0.3333, 0.6667, 0.5143], ["N", 0.3333, 0.1667, 0.5143], ["N", 0.5, 0.5, 0.5143], ["N", 0.6667, 0.8333, 0.5143], ["N", 0.5, 0.0, 0.5143], ["N", 0.6667, 0.3333, 0.5143], ["N", 0.8333, 0.6667, 0.5143], ["N", 0.8333, 0.1667, 0.5143], ["Ga", 0.0, 0.5, 0.4737], ["Ga", 0.1667, 0.8333, 0.4737], ["Ga", 0.0, 0.0, 0.4737], ["Ga", 0.1667, 0.3333, 0.4737], ["Ga", 0.3333, 0.6667, 0.4737], ["Ga", 0.3333, 0.1667, 0.4737], ["Ga", 0.5, 0.5, 0.4737], ["Ga", 0.6667, 0.8333, 0.4737], ["Ga", 0.5, 0.0, 0.4737], ["Ga", 0.6667, 0.3333, 0.4737], ["Ga", 0.8333, 0.6667, 0.4737], ["Ga", 0.8333, 0.1667, 0.4737], ["N", 0.1667, 0.6667, 0.4605], ["N", 0.3333, 1.0, 0.4605], ["N", 0.1667, 0.1667, 0.4605], ["N", 0.3333, 0.5, 0.4605], ["N", 0.5, 0.8333, 0.4605], ["N", 0.5, 0.3333, 0.4605], ["N", 0.6667, 0.6667, 0.4605], ["N", 0.8333, 1.0, 0.4605], ["N", 0.6667, 0.1667, 0.4605], ["N", 0.8333, 0.5, 0.4605], ["N", 0.0, 0.8333, 0.4605], ["N", 1.0, 0.3333, 0.4605], ["Ga", 0.1667, 0.6667, 0.4199], ["Ga", 0.3333, 1.0, 0.4199], ["Ga", 0.1667, 0.1667, 0.4199], ["Ga", 0.3333, 0.5, 0.4199], ["Ga", 0.5, 0.8333, 0.4199], ["Ga", 0.5, 0.3333, 0.4199], ["Ga", 0.6667, 0.6667, 0.4199], ["Ga", 0.8333, 1.0, 0.4199], ["Ga", 0.6667, 0.1667, 0.4199], ["Ga", 0.8333, 0.5, 0.4199], ["Ga", 0.0, 0.8333, 0.4199], ["Ga", 1.0, 0.3333, 0.4199], ["N", 0.0, 0.5, 0.4066], ["N", 0.1667, 0.8333, 0.4066], ["N", 0.0, 0.0, 0.4066], ["N", 0.1667, 0.3333, 0.4066], ["N", 0.3333, 0.6667, 0.4066], ["N", 0.3333, 0.1667, 0.4066], ["N", 0.5, 0.5, 0.4066], ["N", 0.6667, 0.8333, 0.4066], ["N", 0.5, 0.0, 0.4066], ["N", 0.6667, 0.3333, 0.4066], ["N", 0.8333, 0.6667, 0.4066], ["N", 0.8333, 0.1667, 0.4066], ["Ga", 0.0, 0.5, 0.3661], ["Ga", 0.1667, 0.8333, 0.3661], ["Ga", 0.0, 0.0, 0.3661], ["Ga", 0.1667, 0.3333, 0.3661], ["Ga", 0.3333, 0.6667, 0.3661], ["Ga", 0.3333, 0.1667, 0.3661], ["Ga", 0.5, 0.5, 0.3661], ["Ga", 0.6667, 0.8333, 0.3661], ["Ga", 0.5, 0.0, 0.3661], ["Ga", 0.6667, 0.3333, 0.3661], ["Ga", 0.8333, 0.6667, 0.3661], ["Ga", 0.8333, 0.1667, 0.3661], ["N", 0.1667, 0.6667, 0.3528], ["N", 0.3333, 1.0, 0.3528], ["N", 0.1667, 0.1667, 0.3528], ["N", 0.3333, 0.5, 0.3528], ["N", 0.5, 0.8333, 0.3528], ["N", 0.5, 0.3333, 0.3528], ["N", 0.6667, 0.6667, 0.3528], ["N", 0.8333, 1.0, 0.3528], ["N", 0.6667, 0.1667, 0.3528], ["N", 0.8333, 0.5, 0.3528], ["N", 0.0, 0.8333, 0.3528], ["N", 1.0, 0.3333, 0.3528], ["H", 0.3333, 1.0, 0.3317], ["H", 0.1667, 0.1667, 0.3317], ["H", 0.3333, 0.5, 0.3317], ["H", 0.5, 0.8333, 0.3317], ["H", 0.6667, 0.6667, 0.3317], ["H", 0.6667, 0.1667, 0.3317], ["H", 0.8333, 0.5, 0.3317], ["H", 0.0, 0.8333, 0.3317], ["H", 1.0, 0.3333, 0.3317], ["Ga", 0.9964, 0.503, 0.9991], ["Ga", 0.163, 0.8328, 0.9977], ["Ga", 0.0082, 0.0052, 0.9976], ["Ga", 0.1674, 0.3392, 0.002], ["Ga", 0.3323, 0.6708, 0.0021], ["Ga", 0.3381, 0.1674, 0.9973], ["Ga", 0.4989, 0.496, 0.9999], ["Ga", 0.6638, 0.8419, 0.0021], ["Ga", 0.5107, 0.9991, 0.0022], ["Ga", 0.6649, 0.3372, 0.9978], ["Ga", 0.8347, 0.671, 0.9993], ["Ga", 0.8449, 0.1664, 0.0002], ["N", 0.1645, 0.6666, 0.0131], ["N", 0.3368, 0.9971, 0.0111], ["N", 0.1716, 0.1726, 0.0124], ["N", 0.3343, 0.5045, 0.0137], ["N", 0.4942, 0.8285, 0.0168], ["N", 0.4995, 0.3309, 0.0142], ["N", 0.6665, 0.671, 0.0112], ["N", 0.8382, 0.9979, 0.0139], ["N", 0.676, 0.1732, 0.0117], ["N", 0.8295, 0.5031, 0.0127], ["N", 0.9994, 0.8341, 0.0131], ["N", 0.0005, 0.3398, 0.0135], ["Ga", 0.166, 0.6668, 0.0535], ["Ga", 0.3329, 0.9994, 0.0527], ["Ga", 0.1677, 0.1669, 0.0531], ["Ga", 0.334, 0.5007, 0.054], ["Ga", 0.499, 0.8324, 0.0558], ["Ga", 0.4997, 0.3322, 0.0536], ["Ga", 0.6669, 0.6669, 0.0532], ["Ga", 0.8351, 0.9998, 0.054], ["Ga", 0.6687, 0.1691, 0.0532], ["Ga", 0.8323, 0.5002, 0.0532], ["Ga", 0.9999, 0.8334, 0.0532], ["Ga", 0.0, 0.3348, 0.0539], ["N", 0.0, 0.5, 0.0671], ["N", 0.1667, 0.8333, 0.0671], ["N", 0.0, 0.0, 0.0671], ["N", 0.1667, 0.3333, 0.0671], ["N", 0.3333, 0.6667, 0.0671], ["N", 0.3333, 0.1667, 0.0671], ["N", 0.5, 0.5, 0.0671], ["N", 0.6667, 0.8333, 0.0671], ["N", 0.5, 0.0, 0.0671], ["N", 0.6667, 0.3333, 0.0671], ["N", 0.8333, 0.6667, 0.0671], ["N", 0.8333, 0.1667, 0.0671], ["Ga", 0.0, 0.5, 0.1076], ["Ga", 0.1667, 0.8333, 0.1076], ["Ga", 0.0, 0.0, 0.1076], ["Ga", 0.1667, 0.3333, 0.1076], ["Ga", 0.3333, 0.6667, 0.1076], ["Ga", 0.3333, 0.1667, 0.1076], ["Ga", 0.5, 0.5, 0.1076], ["Ga", 0.6667, 0.8333, 0.1076], ["Ga", 0.5, 0.0, 0.1076], ["Ga", 0.6667, 0.3333, 0.1076], ["Ga", 0.8333, 0.6667, 0.1076], ["Ga", 0.8333, 0.1667, 0.1076], ["N", 0.1667, 0.6667, 0.1209], ["N", 0.3333, 1.0, 0.1209], ["N", 0.1667, 0.1667, 0.1209], ["N", 0.3333, 0.5, 0.1209], ["N", 0.5, 0.8333, 0.1209], ["N", 0.5, 0.3333, 0.1209], ["N", 0.6667, 0.6667, 0.1209], ["N", 0.8333, 1.0, 0.1209], ["N", 0.6667, 0.1667, 0.1209], ["N", 0.8333, 0.5, 0.1209], ["N", 0.0, 0.8333, 0.1209], ["N", 1.0, 0.3333, 0.1209], ["Ga", 0.1667, 0.6667, 0.1614], ["Ga", 0.3333, 1.0, 0.1614], ["Ga", 0.1667, 0.1667, 0.1614], ["Ga", 0.3333, 0.5, 0.1614], ["Ga", 0.5, 0.8333, 0.1614], ["Ga", 0.5, 0.3333, 0.1614], ["Ga", 0.6667, 0.6667, 0.1614], ["Ga", 0.8333, 1.0, 0.1614], ["Ga", 0.6667, 0.1667, 0.1614], ["Ga", 0.8333, 0.5, 0.1614], ["Ga", 0.0, 0.8333, 0.1614], ["Ga", 1.0, 0.3333, 0.1614], ["N", 0.0, 0.5, 0.1747], ["N", 0.1667, 0.8333, 0.1747], ["N", 0.0, 0.0, 0.1747], ["N", 0.1667, 0.3333, 0.1747], ["N", 0.3333, 0.6667, 0.1747], ["N", 0.3333, 0.1667, 0.1747], ["N", 0.5, 0.5, 0.1747], ["N", 0.6667, 0.8333, 0.1747], ["N", 0.5, 0.0, 0.1747], ["N", 0.6667, 0.3333, 0.1747], ["N", 0.8333, 0.6667, 0.1747], ["N", 0.8333, 0.1667, 0.1747], ["Ga", 0.0, 0.5, 0.2153], ["Ga", 0.1667, 0.8333, 0.2153], ["Ga", 0.0, 0.0, 0.2153], ["Ga", 0.1667, 0.3333, 0.2153], ["Ga", 0.3333, 0.6667, 0.2153], ["Ga", 0.3333, 0.1667, 0.2153], ["Ga", 0.5, 0.5, 0.2153], ["Ga", 0.6667, 0.8333, 0.2153], ["Ga", 0.5, 0.0, 0.2153], ["Ga", 0.6667, 0.3333, 0.2153], ["Ga", 0.8333, 0.6667, 0.2153], ["Ga", 0.8333, 0.1667, 0.2153], ["N", 0.1667, 0.6667, 0.2285], ["N", 0.3333, 1.0, 0.2285], ["N", 0.1667, 0.1667, 0.2285], ["N", 0.3333, 0.5, 0.2285], ["N", 0.5, 0.8333, 0.2285], ["N", 0.5, 0.3333, 0.2285], ["N", 0.6667, 0.6667, 0.2285], ["N", 0.8333, 1.0, 0.2285], ["N", 0.6667, 0.1667, 0.2285], ["N", 0.8333, 0.5, 0.2285], ["N", 0.0, 0.8333, 0.2285], ["N", 1.0, 0.3333, 0.2285], ["H", 0.3333, 1.0, 0.2496], ["H", 0.1667, 0.1667, 0.2496], ["H", 0.3333, 0.5, 0.2496], ["H", 0.5, 0.8333, 0.2496], ["H", 0.6667, 0.6667, 0.2496], ["H", 0.6667, 0.1667, 0.2496], ["H", 0.8333, 0.5, 0.2496], ["H", 0.0, 0.8333, 0.2496], ["H", 1.0, 0.3333, 0.2496], ["O", 0.8084, 0.3657, 0.6623], ["O", 0.7574, 0.9929, 0.777], ["O", 0.7885, 0.2546, 0.8036], ["O", 0.711, 0.2877, 0.7164], ["O", 0.9745, 0.0057, 0.7439], ["N", 0.0745, 0.7372, 0.6608], ["Al", 0.0726, 0.7032, 0.8804], ["O", 0.3014, 0.6993, 0.8276], ["O", 0.4238, 0.4123, 0.815], ["O", 0.6797, 0.6625, 0.916], ["O", 0.1495, 0.1879, 0.931], ["Si", 0.5176, 0.3715, 0.7957], ["O", 0.844, 0.7111, 0.6232], ["O", 0.4449, 0.9411, 0.7978], ["O", 0.8367, 0.0001, 0.8332], ["O", 0.6141, 0.6497, 0.7276], ["O", 0.8459, 0.4278, 0.8447], ["O", 0.2542, 0.4482, 0.8453], ["O", 0.9652, 0.5073, 0.9618], ["Si", 0.4481, 0.8406, 0.8239], ["O", 0.5383, 0.8066, 0.7029], ["Si", 0.1543, 0.3592, 0.6517], ["O", 0.5681, 0.8208, 0.8086], ["O", 0.2086, 0.2578, 0.6633], ["O", 0.8439, 0.8096, 0.6986], ["O", 0.0092, 0.8152, 0.8704], ["O", 0.2513, 0.0156, 0.6739], ["N", 0.4707, 0.079, 0.8903], ["O", 0.3652, 0.6733, 0.962], ["Si", 0.5877, 0.0663, 0.8687], ["Al", 0.6545, 0.6649, 0.6356], ["O", 0.3081, 0.9797, 0.7504], ["Al", 0.5732, 0.9161, 0.7753], ["O", 0.996, 0.0543, 0.8766], ["Si", 0.4839, 0.6883, 0.7273], ["Al", 0.8977, 0.3327, 0.7327], ["O", 0.1675, 0.3858, 0.9614], ["Al", 0.4781, 0.8319, 0.6287], ["O", 0.01, 0.6494, 0.9139], ["O", 0.6369, 0.3484, 0.9608], ["Si", 0.8911, 0.3301, 0.6401], ["Al", 0.1941, 0.5762, 0.7017], ["O", 0.8635, 0.6876, 0.9566], ["O", 0.1303, 0.7039, 0.7544], ["Si", 0.8867, 0.0926, 0.8607], ["O", 0.3422, 0.2609, 0.8609], ["Si", 0.2021, 0.0813, 0.942], ["O", 0.988, 0.2828, 0.6573], ["Si", 0.3828, 0.4119, 0.8476], ["O", 0.6137, 0.9531, 0.9746], ["Si", 0.8049, 0.7685, 0.9347], ["O", 0.9785, 0.2743, 0.7598], ["Al", 0.707, 0.6385, 0.7634], ["O", 0.0851, 0.544, 0.8633], ["O", 0.6156, 0.1831, 0.8452], ["O", 0.8178, 0.2142, 0.6168], ["Si", 0.5219, 0.3328, 0.6331], ["O", 0.3331, 0.8333, 0.924], ["O", 0.4874, 0.7679, 0.755], ["O", 0.7318, 0.115, 0.9346], ["O", 0.3048, 0.6911, 0.617], ["O", 0.5683, 0.849, 0.9231], ["O", 0.0938, 0.7485, 0.6113], ["Al", 0.4334, 0.0646, 0.7751], ["O", 0.0821, 0.4721, 0.8093], ["Al", 0.9455, 0.8581, 0.7281], ["O", 0.8729, 0.6894, 0.7462], ["Si", 0.9339, 0.3888, 0.8655], ["Al", 0.9607, 0.5915, 0.7433], ["O", 0.5763, 0.0669, 0.7544], ["O", 0.3588, 0.2052, 0.6229], ["O", 0.0016, 0.4835, 0.6224], ["Si", 0.4934, 0.3357, 0.9478], ["Si", 0.3188, 0.9339, 0.9001], ["O", 0.7648, 0.871, 0.9536], ["Si", 0.0147, 0.7978, 0.6337], ["N", 0.2125, 0.0153, 0.9078], ["O", 0.3796, 0.5892, 0.9167], ["N", 0.6064, 0.78, 0.6195], ["O", 0.5005, 0.5357, 0.8664], ["Al", 0.4011, 0.2081, 0.8896], ["O", 0.6228, 0.6356, 0.6703], ["Al", 0.2201, 0.1157, 0.6499], ["Si", 0.0527, 0.2416, 0.9447], ["Si", 0.7094, 0.6558, 0.6979], ["O", 0.4077, 0.8347, 0.6604], ["O", 0.9815, 0.2627, 0.9176], ["N", 0.4689, 0.4659, 0.9622], ["Si", 0.1871, 0.5387, 0.8349], ["O", 0.9671, 0.2667, 0.8556], ["O", 0.636, 0.3155, 0.6163], ["Al", 0.8894, 0.0909, 0.7529], ["O", 0.0996, 0.8564, 0.7154], ["Al", 0.1512, 0.6392, 0.638], ["O", 0.5397, 0.3276, 0.6657], ["O", 0.7474, 0.5338, 0.7011], ["Al", 0.693, 0.3743, 0.685], ["N", 0.7478, 0.0827, 0.8809], ["O", 0.2468, 0.8213, 0.8758], ["O", 0.3283, 0.5681, 0.719], ["Al", 0.341, 0.504, 0.9503], ["O", 0.0746, 0.9681, 0.6303], ["N", 0.3587, 0.1698, 0.9581], ["Si", 0.8209, 0.2025, 0.9079], ["O", 0.8009, 0.1342, 0.7251], ["O", 0.4379, 0.2094, 0.7866], ["O", 0.7624, 0.754, 0.79], ["Al", 0.525, 0.5324, 0.9017], ["Al", 0.9468, 0.364, 0.7876], ["O", 0.8832, 0.4355, 0.7611], ["O", 0.9419, 0.1511, 0.9684], ["O", 0.5362, 0.0369, 0.6996], ["Si", 0.0363, 0.9424, 0.8904], ["Si", 0.4472, 0.8722, 0.6915], ["O", 0.5773, 0.4709, 0.769], ["Si", 0.0013, 0.6529, 0.947], ["O", 0.0867, 0.9858, 0.965], ["N", 0.2733, 0.7943, 0.7044], ["O", 0.5088, 0.9169, 0.8527], ["Si", 0.6805, 0.9564, 0.9449], ["O", 0.9338, 0.8816, 0.9169], ["O", 0.0191, 0.496, 0.7157], ["O", 0.1931, 0.5247, 0.6654], ["O", 0.5074, 0.9887, 0.6157], ["O", 0.8444, 0.3493, 0.8943], ["Si", 0.2166, 0.8368, 0.7357], ["Si", 0.4063, 0.742, 0.9299], ["Si", 0.1749, 0.8571, 0.6842], ["O", 0.6516, 0.3969, 0.8138], ["O", 0.1946, 0.3835, 0.6193], ["O", 0.5416, 0.4871, 0.6207], ["Si", 0.7204, 0.3112, 0.8257], ["Al", 0.7534, 0.8852, 0.8063], ["O", 0.1374, 0.7775, 0.9615], ["Si", 0.6461, 0.1224, 0.7237], ["N", 0.4804, 0.3556, 0.913]]}, "structure_after_r2scan": {"lattice_angstrom": [[9.567, 5.524, 0.0], [-9.567, 5.524, 0.0], [0.0, 0.0, 48.263]], "sites_fractional": [["Ga", 0.9996, 0.4987, 0.5827], ["Ga", 0.1658, 0.8278, 0.578], ["Ga", 0.0003, 0.0011, 0.5793], ["Ga", 0.1687, 0.3413, 0.5831], ["Ga", 0.3309, 0.6674, 0.5806], ["Ga", 0.3361, 0.1691, 0.5832], ["Ga", 0.5033, 0.5014, 0.5822], ["Ga", 0.6576, 0.8291, 0.5839], ["Ga", 0.5023, 0.002, 0.5806], ["Ga", 0.6643, 0.3296, 0.5803], ["Ga", 0.8351, 0.67, 0.5824], ["Ga", 0.829, 0.1711, 0.582], ["N", 0.1627, 0.6597, 0.5662], ["N", 0.3298, 0.0016, 0.5688], ["N", 0.1678, 0.1701, 0.5707], ["N", 0.3379, 0.5023, 0.5689], ["N", 0.4973, 0.8316, 0.5666], ["N", 0.4963, 0.3329, 0.5678], ["N", 0.6696, 0.6665, 0.5687], ["N", 0.8313, 0.0005, 0.5706], ["N", 0.6659, 0.1677, 0.5662], ["N", 0.8345, 0.5026, 0.5698], ["N", 0.998, 0.8358, 0.5676], ["N", 0.0014, 0.3345, 0.5684], ["Ga", 0.1662, 0.6644, 0.5268], ["Ga", 0.334, 0.0012, 0.5279], ["Ga", 0.1679, 0.1683, 0.5282], ["Ga", 0.3345, 0.5007, 0.5282], ["Ga", 0.4997, 0.8329, 0.5274], ["Ga", 0.4994, 0.3336, 0.5277], ["Ga", 0.6668, 0.6666, 0.5282], ["Ga", 0.8315, 0.9998, 0.5284], ["Ga", 0.6666, 0.1666, 0.527], ["Ga", 0.8342, 0.5007, 0.5283], ["Ga", 0.9987, 0.8328, 0.527], ["Ga", 0.0004, 0.3338, 0.5281], ["N", 0.0, 0.5, 0.5143], ["N", 0.1667, 0.8333, 0.5143], ["N", 0.0, 0.0, 0.5143], ["N", 0.1667, 0.3333, 0.5143], ["N", 0.3333, 0.6667, 0.5143], ["N", 0.3333, 0.1667, 0.5143], ["N", 0.5, 0.5, 0.5143], ["N", 0.6667, 0.8333, 0.5143], ["N", 0.5, 0.0, 0.5143], ["N", 0.6667, 0.3333, 0.5143], ["N", 0.8333, 0.6667, 0.5143], ["N", 0.8333, 0.1667, 0.5143], ["Ga", 0.0, 0.5, 0.4737], ["Ga", 0.1667, 0.8333, 0.4737], ["Ga", 0.0, 0.0, 0.4737], ["Ga", 0.1667, 0.3333, 0.4737], ["Ga", 0.3333, 0.6667, 0.4737], ["Ga", 0.3333, 0.1667, 0.4737], ["Ga", 0.5, 0.5, 0.4737], ["Ga", 0.6667, 0.8333, 0.4737], ["Ga", 0.5, 0.0, 0.4737], ["Ga", 0.6667, 0.3333, 0.4737], ["Ga", 0.8333, 0.6667, 0.4737], ["Ga", 0.8333, 0.1667, 0.4737], ["N", 0.1667, 0.6667, 0.4605], ["N", 0.3333, 1.0, 0.4605], ["N", 0.1667, 0.1667, 0.4605], ["N", 0.3333, 0.5, 0.4605], ["N", 0.5, 0.8333, 0.4605], ["N", 0.5, 0.3333, 0.4605], ["N", 0.6667, 0.6667, 0.4605], ["N", 0.8333, 1.0, 0.4605], ["N", 0.6667, 0.1667, 0.4605], ["N", 0.8333, 0.5, 0.4605], ["N", 0.0, 0.8333, 0.4605], ["N", 1.0, 0.3333, 0.4605], ["Ga", 0.1667, 0.6667, 0.4199], ["Ga", 0.3333, 1.0, 0.4199], ["Ga", 0.1667, 0.1667, 0.4199], ["Ga", 0.3333, 0.5, 0.4199], ["Ga", 0.5, 0.8333, 0.4199], ["Ga", 0.5, 0.3333, 0.4199], ["Ga", 0.6667, 0.6667, 0.4199], ["Ga", 0.8333, 1.0, 0.4199], ["Ga", 0.6667, 0.1667, 0.4199], ["Ga", 0.8333, 0.5, 0.4199], ["Ga", 0.0, 0.8333, 0.4199], ["Ga", 1.0, 0.3333, 0.4199], ["N", 0.0, 0.5, 0.4066], ["N", 0.1667, 0.8333, 0.4066], ["N", 0.0, 0.0, 0.4066], ["N", 0.1667, 0.3333, 0.4066], ["N", 0.3333, 0.6667, 0.4066], ["N", 0.3333, 0.1667, 0.4066], ["N", 0.5, 0.5, 0.4066], ["N", 0.6667, 0.8333, 0.4066], ["N", 0.5, 0.0, 0.4066], ["N", 0.6667, 0.3333, 0.4066], ["N", 0.8333, 0.6667, 0.4066], ["N", 0.8333, 0.1667, 0.4066], ["Ga", 0.0, 0.5, 0.3661], ["Ga", 0.1667, 0.8333, 0.3661], ["Ga", 0.0, 0.0, 0.3661], ["Ga", 0.1667, 0.3333, 0.3661], ["Ga", 0.3333, 0.6667, 0.3661], ["Ga", 0.3333, 0.1667, 0.3661], ["Ga", 0.5, 0.5, 0.3661], ["Ga", 0.6667, 0.8333, 0.3661], ["Ga", 0.5, 0.0, 0.3661], ["Ga", 0.6667, 0.3333, 0.3661], ["Ga", 0.8333, 0.6667, 0.3661], ["Ga", 0.8333, 0.1667, 0.3661], ["N", 0.1667, 0.6667, 0.3528], ["N", 0.3333, 1.0, 0.3528], ["N", 0.1667, 0.1667, 0.3528], ["N", 0.3333, 0.5, 0.3528], ["N", 0.5, 0.8333, 0.3528], ["N", 0.5, 0.3333, 0.3528], ["N", 0.6667, 0.6667, 0.3528], ["N", 0.8333, 1.0, 0.3528], ["N", 0.6667, 0.1667, 0.3528], ["N", 0.8333, 0.5, 0.3528], ["N", 0.0, 0.8333, 0.3528], ["N", 1.0, 0.3333, 0.3528], ["H", 0.3333, 1.0, 0.3317], ["H", 0.1667, 0.1667, 0.3317], ["H", 0.3333, 0.5, 0.3317], ["H", 0.5, 0.8333, 0.3317], ["H", 0.6667, 0.6667, 0.3317], ["H", 0.6667, 0.1667, 0.3317], ["H", 0.8333, 0.5, 0.3317], ["H", 0.0, 0.8333, 0.3317], ["H", 1.0, 0.3333, 0.3317], ["Ga", 0.9974, 0.5012, 0.9994], ["Ga", 0.1632, 0.8305, 0.9978], ["Ga", 0.0093, 0.0037, 0.9978], ["Ga", 0.1681, 0.3373, 0.002], ["Ga", 0.334, 0.6693, 0.002], ["Ga", 0.3392, 0.1655, 0.9978], ["Ga", 0.5001, 0.4938, 1.0], ["Ga", 0.6652, 0.8405, 0.0022], ["Ga", 0.5114, 0.9972, 0.0019], ["Ga", 0.6663, 0.3357, 0.9981], ["Ga", 0.8356, 0.6696, 0.9993], ["Ga", 0.8457, 0.1647, 0.0001], ["N", 0.166, 0.6649, 0.0131], ["N", 0.3373, 0.9947, 0.0111], ["N", 0.1726, 0.1713, 0.0126], ["N", 0.3352, 0.5027, 0.0136], ["N", 0.4955, 0.8272, 0.0168], ["N", 0.5008, 0.3292, 0.0144], ["N", 0.6676, 0.6695, 0.0112], ["N", 0.8391, 0.9968, 0.014], ["N", 0.6766, 0.171, 0.0117], ["N", 0.8309, 0.5022, 0.0128], ["N", 0.0002, 0.8326, 0.0132], ["N", 0.0015, 0.3379, 0.0136], ["Ga", 0.1662, 0.6667, 0.0534], ["Ga", 0.333, 0.9992, 0.0527], ["Ga", 0.1677, 0.1669, 0.0532], ["Ga", 0.3339, 0.5006, 0.0539], ["Ga", 0.4989, 0.8323, 0.0557], ["Ga", 0.4998, 0.3321, 0.0537], ["Ga", 0.6672, 0.6669, 0.0531], ["Ga", 0.8351, 0.9998, 0.0539], ["Ga", 0.6688, 0.169, 0.0531], ["Ga", 0.8324, 0.5002, 0.0532], ["Ga", 0.9998, 0.8333, 0.0532], ["Ga", 0.0001, 0.3347, 0.0539], ["N", 0.0, 0.5, 0.0671], ["N", 0.1667, 0.8333, 0.0671], ["N", 0.0, 0.0, 0.0671], ["N", 0.1667, 0.3333, 0.0671], ["N", 0.3333, 0.6667, 0.0671], ["N", 0.3333, 0.1667, 0.0671], ["N", 0.5, 0.5, 0.0671], ["N", 0.6667, 0.8333, 0.0671], ["N", 0.5, 0.0, 0.0671], ["N", 0.6667, 0.3333, 0.0671], ["N", 0.8333, 0.6667, 0.0671], ["N", 0.8333, 0.1667, 0.0671], ["Ga", 0.0, 0.5, 0.1076], ["Ga", 0.1667, 0.8333, 0.1076], ["Ga", 0.0, 0.0, 0.1076], ["Ga", 0.1667, 0.3333, 0.1076], ["Ga", 0.3333, 0.6667, 0.1076], ["Ga", 0.3333, 0.1667, 0.1076], ["Ga", 0.5, 0.5, 0.1076], ["Ga", 0.6667, 0.8333, 0.1076], ["Ga", 0.5, 0.0, 0.1076], ["Ga", 0.6667, 0.3333, 0.1076], ["Ga", 0.8333, 0.6667, 0.1076], ["Ga", 0.8333, 0.1667, 0.1076], ["N", 0.1667, 0.6667, 0.1209], ["N", 0.3333, 1.0, 0.1209], ["N", 0.1667, 0.1667, 0.1209], ["N", 0.3333, 0.5, 0.1209], ["N", 0.5, 0.8333, 0.1209], ["N", 0.5, 0.3333, 0.1209], ["N", 0.6667, 0.6667, 0.1209], ["N", 0.8333, 1.0, 0.1209], ["N", 0.6667, 0.1667, 0.1209], ["N", 0.8333, 0.5, 0.1209], ["N", 0.0, 0.8333, 0.1209], ["N", 1.0, 0.3333, 0.1209], ["Ga", 0.1667, 0.6667, 0.1614], ["Ga", 0.3333, 1.0, 0.1614], ["Ga", 0.1667, 0.1667, 0.1614], ["Ga", 0.3333, 0.5, 0.1614], ["Ga", 0.5, 0.8333, 0.1614], ["Ga", 0.5, 0.3333, 0.1614], ["Ga", 0.6667, 0.6667, 0.1614], ["Ga", 0.8333, 1.0, 0.1614], ["Ga", 0.6667, 0.1667, 0.1614], ["Ga", 0.8333, 0.5, 0.1614], ["Ga", 0.0, 0.8333, 0.1614], ["Ga", 1.0, 0.3333, 0.1614], ["N", 0.0, 0.5, 0.1747], ["N", 0.1667, 0.8333, 0.1747], ["N", 0.0, 0.0, 0.1747], ["N", 0.1667, 0.3333, 0.1747], ["N", 0.3333, 0.6667, 0.1747], ["N", 0.3333, 0.1667, 0.1747], ["N", 0.5, 0.5, 0.1747], ["N", 0.6667, 0.8333, 0.1747], ["N", 0.5, 0.0, 0.1747], ["N", 0.6667, 0.3333, 0.1747], ["N", 0.8333, 0.6667, 0.1747], ["N", 0.8333, 0.1667, 0.1747], ["Ga", 0.0, 0.5, 0.2153], ["Ga", 0.1667, 0.8333, 0.2153], ["Ga", 0.0, 0.0, 0.2153], ["Ga", 0.1667, 0.3333, 0.2153], ["Ga", 0.3333, 0.6667, 0.2153], ["Ga", 0.3333, 0.1667, 0.2153], ["Ga", 0.5, 0.5, 0.2153], ["Ga", 0.6667, 0.8333, 0.2153], ["Ga", 0.5, 0.0, 0.2153], ["Ga", 0.6667, 0.3333, 0.2153], ["Ga", 0.8333, 0.6667, 0.2153], ["Ga", 0.8333, 0.1667, 0.2153], ["N", 0.1667, 0.6667, 0.2285], ["N", 0.3333, 1.0, 0.2285], ["N", 0.1667, 0.1667, 0.2285], ["N", 0.3333, 0.5, 0.2285], ["N", 0.5, 0.8333, 0.2285], ["N", 0.5, 0.3333, 0.2285], ["N", 0.6667, 0.6667, 0.2285], ["N", 0.8333, 1.0, 0.2285], ["N", 0.6667, 0.1667, 0.2285], ["N", 0.8333, 0.5, 0.2285], ["N", 0.0, 0.8333, 0.2285], ["N", 1.0, 0.3333, 0.2285], ["H", 0.3333, 1.0, 0.2496], ["H", 0.1667, 0.1667, 0.2496], ["H", 0.3333, 0.5, 0.2496], ["H", 0.5, 0.8333, 0.2496], ["H", 0.6667, 0.6667, 0.2496], ["H", 0.6667, 0.1667, 0.2496], ["H", 0.8333, 0.5, 0.2496], ["H", 0.0, 0.8333, 0.2496], ["H", 1.0, 0.3333, 0.2496], ["O", 0.8078, 0.3659, 0.6628], ["O", 0.7577, 0.992, 0.7774], ["O", 0.7898, 0.2528, 0.8041], ["O", 0.7108, 0.2882, 0.7172], ["O", 0.9744, 0.0055, 0.7442], ["N", 0.0742, 0.738, 0.6616], ["Al", 0.0743, 0.7001, 0.8805], ["O", 0.3028, 0.6962, 0.8283], ["O", 0.4247, 0.4093, 0.8155], ["O", 0.6817, 0.6578, 0.916], ["O", 0.1516, 0.1839, 0.9314], ["Si", 0.5193, 0.3695, 0.7963], ["O", 0.8441, 0.7125, 0.6239], ["O", 0.4452, 0.9384, 0.7986], ["O", 0.838, 0.9976, 0.8334], ["O", 0.6143, 0.6492, 0.7281], ["O", 0.8473, 0.4249, 0.8453], ["O", 0.2549, 0.4444, 0.846], ["O", 0.9663, 0.5038, 0.962], ["Si", 0.4492, 0.8377, 0.8246], ["O", 0.5384, 0.807, 0.7038], ["Si", 0.1534, 0.36, 0.6521], ["O", 0.5692, 0.8185, 0.8091], ["O", 0.207, 0.2581, 0.6639], ["O", 0.844, 0.8092, 0.6991], ["O", 0.0111, 0.812, 0.8705], ["O", 0.2502, 0.0162, 0.6748], ["N", 0.4726, 0.0755, 0.891], ["O", 0.3678, 0.6694, 0.962], ["Si", 0.5893, 0.0635, 0.8692], ["Al", 0.654, 0.6656, 0.6363], ["O", 0.3086, 0.9789, 0.7513], ["Al", 0.5735, 0.9145, 0.776], ["O", 0.9975, 0.0511, 0.8768], ["Si", 0.4837, 0.6873, 0.7279], ["Al", 0.8978, 0.3327, 0.7336], ["O", 0.17, 0.3829, 0.9614], ["Al", 0.4769, 0.8316, 0.6297], ["O", 0.0114, 0.6456, 0.914], ["O", 0.6391, 0.3459, 0.9612], ["Si", 0.8903, 0.3309, 0.6405], ["Al", 0.1937, 0.576, 0.7023], ["O", 0.8649, 0.6843, 0.9566], ["O", 0.1302, 0.704, 0.7553], ["Si", 0.888, 0.0891, 0.861], ["O", 0.3423, 0.2563, 0.8613], ["Si", 0.2047, 0.0778, 0.9424], ["O", 0.9874, 0.2838, 0.6577], ["Si", 0.383, 0.4074, 0.848], ["O", 0.6146, 0.9498, 0.9745], ["Si", 0.8067, 0.7646, 0.9346], ["O", 0.9793, 0.274, 0.7604], ["Al", 0.707, 0.6364, 0.7638], ["O", 0.0868, 0.5403, 0.8639], ["O", 0.6173, 0.1804, 0.8457], ["O", 0.8175, 0.2145, 0.6173], ["Si", 0.5215, 0.3333, 0.6338], ["O", 0.3343, 0.8281, 0.9241], ["O", 0.4872, 0.7664, 0.7557], ["O", 0.734, 0.111, 0.9348], ["O", 0.3044, 0.6906, 0.6178], ["O", 0.5697, 0.8452, 0.923], ["O", 0.0937, 0.7498, 0.6119], ["Al", 0.4341, 0.0624, 0.776], ["O", 0.0832, 0.4697, 0.81], ["Al", 0.9448, 0.8574, 0.7286], ["O", 0.8732, 0.6889, 0.7467], ["Si", 0.9352, 0.3852, 0.8659], ["Al", 0.9612, 0.5914, 0.7442], ["O", 0.5769, 0.0659, 0.7552], ["O", 0.3583, 0.2056, 0.6236], ["O", 0.001, 0.4845, 0.623], ["Si", 0.4959, 0.3324, 0.9478], ["Si", 0.3206, 0.93, 0.9003], ["O", 0.7655, 0.866, 0.9536], ["Si", 0.0149, 0.7988, 0.6345], ["N", 0.214, 0.0112, 0.9082], ["O", 0.383, 0.5851, 0.9165], ["N", 0.607, 0.7821, 0.6205], ["O", 0.5019, 0.5309, 0.8666], ["Al", 0.4018, 0.203, 0.8898], ["O", 0.622, 0.6355, 0.6709], ["Al", 0.2199, 0.1165, 0.6506], ["Si", 0.0551, 0.2381, 0.9448], ["Si", 0.7091, 0.6557, 0.6984], ["O", 0.4071, 0.8341, 0.6614], ["O", 0.9837, 0.2585, 0.9178], ["N", 0.4707, 0.462, 0.9624], ["Si", 0.1886, 0.5355, 0.8355], ["O", 0.9684, 0.2632, 0.8561], ["O", 0.6355, 0.3162, 0.617], ["Al", 0.8902, 0.0911, 0.7535], ["O", 0.0998, 0.8567, 0.7162], ["Al", 0.1506, 0.6407, 0.6385], ["O", 0.5392, 0.3274, 0.6664], ["O", 0.747, 0.5337, 0.7016], ["Al", 0.6928, 0.3743, 0.6857], ["N", 0.7491, 0.0784, 0.8813], ["O", 0.2485, 0.8175, 0.8761], ["O", 0.328, 0.5677, 0.7194], ["Al", 0.3433, 0.5, 0.9501], ["O", 0.0753, 0.9692, 0.631], ["N", 0.3611, 0.1675, 0.9587], ["Si", 0.8232, 0.1986, 0.908], ["O", 0.8005, 0.134, 0.7258], ["O", 0.4391, 0.2073, 0.7874], ["O", 0.7629, 0.7523, 0.7903], ["Al", 0.5276, 0.5271, 0.9018], ["Al", 0.9477, 0.3634, 0.7882], ["O", 0.8839, 0.4357, 0.7619], ["O", 0.9444, 0.1488, 0.9687], ["O", 0.5357, 0.037, 0.7004], ["Si", 0.0387, 0.9395, 0.8905], ["Si", 0.4471, 0.8724, 0.6925], ["O", 0.5783, 0.4688, 0.7696], ["Si", 0.002, 0.6488, 0.9471], ["O", 0.0893, 0.9837, 0.9655], ["N", 0.2733, 0.7945, 0.7053], ["O", 0.5103, 0.9138, 0.8533], ["Si", 0.6818, 0.9521, 0.9449], ["O", 0.9358, 0.8783, 0.9169], ["O", 0.0199, 0.4961, 0.7166], ["O", 0.1919, 0.5251, 0.6659], ["O", 0.5043, 0.9879, 0.6167], ["O", 0.8465, 0.3456, 0.8948], ["Si", 0.2162, 0.8366, 0.7366], ["Si", 0.408, 0.7372, 0.9298], ["Si", 0.1748, 0.8576, 0.685], ["O", 0.6529, 0.3947, 0.8146], ["O", 0.1935, 0.3837, 0.6197], ["O", 0.5407, 0.4875, 0.6214], ["Si", 0.7217, 0.3087, 0.8263], ["Al", 0.7545, 0.8837, 0.8065], ["O", 0.1373, 0.7739, 0.9617], ["Si", 0.6461, 0.1228, 0.7245], ["N", 0.482, 0.3508, 0.9132]]}, "definitions": "The barrier for holes is the channel's valence edge less the insulator's, and that for electrons is the insulator's conduction edge less the channel's. By our own rule, the glass's valence edge passes over one filled level for every 20 anions, which in oxides usually puts it 0.2 to 0.7 eV under the highest, and with nitrogen can put it further. Its conduction edge passes over up to as many empty levels that are spread over fewer than ten atoms.", "run_times": ["r²SCAN and HSE06 on the channel's crystal (4 atoms): 11 s on 16 vCPUs (Intel Xeon).", "melt, quench and vibrations of the glass with PET-MAD, 6 runs (122 atoms): 3,260 to 3,949 s each on 4 vCPUs (AMD EPYC).", "r²SCAN relaxation of the glass in the DFT code, 6 runs (122 atoms): 110 to 464 s each on 16 vCPUs (AMD EPYC, Intel Xeon).", "levels of the glass in the DFT code, once with HSE06 and twice with dielectric-dependent PBE0, 6 runs (122 atoms): 209 to 330 s each on 16 vCPUs (AMD EPYC, Intel Xeon).", "melt and quench of the insulator on the channel with PET-MAD, 10 runs (304 atoms): 671 to 2,157 s each on 16 vCPUs (AMD EPYC, Intel Xeon).", "r²SCAN relaxation of the stack in the DFT code, 10 runs (394 atoms): 447 to 1,573 s each on 16 vCPUs (AMD EPYC, Intel Xeon)."]}